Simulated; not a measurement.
{"formula": "Ba2Ag2Ga3", "space_group": "C2/m", "property": "relaxed structure and formation energy", "method": {"name": "r²SCAN", "program": "dft", "known_error": "On alloys and other crystals with few anions or none in our tests, it missed measured formation enthalpies by 0.05 eV per atom and volumes by 1.5% on average. Its competing phases and elements may have used any of our builds. Put on one zero, their energies agreed within 0.13 meV per atom in nine of ten, but about one magnetic run in fifty ended in another state."}, "notes": ["A learned potential took the relaxation's first steps, and DFT finished it. No distortion of lower symmetry was looked for, except any that an order of spins or orbitals brings, so the crystal may be unstable against one.", "The hull is built from a list of measured and predicted phases of these elements, in the same method. Most of those were relaxed by a learned potential and then loosely by DFT, which in a few left the potential's cell as it was.", "In our tests the cohesive energies of 22 transition metals missed by 0.4 eV per atom on average, and a compound carries its elements' errors in proportion.", "The states at the Fermi level are averaged over about 0.1 eV.", "A label such as Ga1 counts that element's sites, in the structure's order.", "The formation energy is relative to bcc Ba, fcc Ag and α-Ga.", "Our list of phases has no other structure of this formula, so none was compared."], "structure": {"cell": {"a": 11.345, "b": 4.927, "c": 6.842, "beta": 109.05}, "sites": [["Ba", "4i", 0.3517, 0, 0.2064], ["Ag", "4i", 0.3285, 0, 0.667], ["Ga", "2a", 0, 0, 0], ["Ga", "4i", 0.0815, 0, 0.3919]], "relaxed_in": "r²SCAN", "before_relaxation": {"source": "a calculated one from the Alexandria database", "space_group": "C2/m", "cell": {"a": 11.484, "b": 4.953, "c": 6.953, "beta": 109.8}, "sites": [["Ba", "4i", 0.3524, 0, 0.2115], ["Ag", "4i", 0.3321, 0, 0.6814], ["Ga", "2a", 0, 0, 0], ["Ga", "4i", 0.0848, 0, 0.3982]]}}, "values": {"formation_energy_eV_per_atom": -0.316, "energy_above_hull_meV_per_atom": 123, "cohesive_energy_eV_per_atom": 2.93, "band_gap_eV": 0.0, "states_at_fermi_level_per_eV_per_atom": 0.52, "unenhanced_sommerfeld_coefficient_mJ_per_K2_per_mol_of_atoms": 1.22, "density_g_per_cm3": 6.43, "volume_Å3_per_atom": 25.82, "magnetic_order": "none", "dimensions_of_bonding": 3, "is_polar": false, "nearest_neighbours_Å": {"Ga–Ga": 2.54, "Ag–Ga": 2.75, "Ba–Ag": 3.25}, "neighbours": {"Ba": "5 Ag at 3.25 to 3.61 Å, 8 Ga at 3.51 to 3.77 Å and 2 Ba at 3.89 Å", "Ag": "5 Ga (2 at 2.75, 1 at 2.82 and 2 at 3.49 Å), 5 Ba at 3.25 to 3.61 Å and 2 Ag at 3.44 Å", "Ga1": "2 Ga at 2.54 Å (180° apart), 4 Ag at 3.49 Å and 6 Ba (4 at 3.53 and 2 at 3.77 Å)", "Ga2": "2 Ga at 2.54 and 2.72 Å, 3 Ag (2 at 2.75 and 1 at 2.82 Å) and 5 Ba (2 at 3.51, 2 at 3.58 and 1 at 3.68 Å)"}, "lowest_mixture_of_other_formulas": [{"formula": "BaGa2", "space_group": "P6/mmm", "share_of_atoms": 0.643, "formation_energy_eV_per_atom": -0.577, "structure_is_from": "the Materials Project"}, {"formula": "BaAg5", "space_group": "P6/mmm", "share_of_atoms": 0.286, "formation_energy_eV_per_atom": -0.164, "structure_is_from": "the Materials Project"}, {"formula": "BaAg2", "space_group": "P6/mmm", "share_of_atoms": 0.071, "formation_energy_eV_per_atom": -0.291, "structure_is_from": "the Materials Project"}], "energy_above_that_mixture_meV_per_atom": 123}, "notes_on_the_results": {"notes": ["The BaAg₂ in the mixture lies 7 meV per atom below a measured form, which is in space group Imma (COD 2009180).", "No moments survive from a start with parallel spins."]}, "run_times": {"relaxation_and_ground_state": ["The learned potential PET-MAD, first guess at the structure, which DFT may not use (7 atoms): 13 s on 4 vCPUs (AMD EPYC).", "r²SCAN single point, 3 runs (7 atoms): from 12 s (50 k-points, spin-polarised) to 37 s (200 k-points, spin-polarised, light settings) on 4 vCPUs (Intel Xeon), summing to 69 s.", "r²SCAN single point (7 atoms, 540 k-points): 10 s on 16 vCPUs (Intel Xeon).", "r²SCAN relaxation (7 atoms, 240 k-points, 5 steps): 11 s on 16 vCPUs (AMD EPYC).", "r²SCAN single point with band energies (7 atoms, 240 k-points, bands at 369 k-points): 12 s on 16 vCPUs (Intel Xeon).", "Together these used 14 vCPU-minutes."]}}